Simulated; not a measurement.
{"formula": "Sr4Ag2In", "space_group": "R-3m", "property": "optical response and colour of a metal", "method": {"name": "r²SCAN", "program": "dft", "known_error": "In our tests on 21 metals, its reflectance near 633 nm missed the measured one by 4 percentage points in the median, but by 19 to 28 in copper, TiN and AuAl₂, and in an earlier test by 38 in VN."}, "notes": ["The spectrum is that of independent particles, without local fields or spin–orbit coupling. The free electrons' damping isn't calculated, but taken as 0.1 eV. The transitions between bands are smeared by 0.1 eV, and their lifetimes, which would smooth peaks and dips, are left out.", "A reflectance is a flat surface's at normal incidence, and the colour is that of its mirror reflection in daylight. They and ε are means over polarisations. The film is free-standing and has that mean ε, and the sunlight is AM1.5G. The sphere is far smaller than the wavelength, and a value for a range is a mean over photon energy.", "r²SCAN puts the filled d bands of Ag too high, so any transitions from them begin too low, in a true metal by some tenths of an eV.", "The lowest plasmon is taken as the first energy at which ε₁ rises through zero with an ε₂ under 2, or under 5 if that zero is sharp. The strongest peak of energy loss can lie far higher."], "structure": {"cell": {"a": 5.606, "c": 26.98}, "sites": [["Sr", "6c", 0, 0, 0.1256], ["Sr", "6c", 0, 0, 0.3764], ["Ag", "6c", 0, 0, 0.2513], ["In", "3a", 0, 0, 0]], "relaxed_in": "r²SCAN", "starting_structure": "a calculated one from the Alexandria database"}, "values": {"unscreened_plasma_energy_of_free_electrons_eV": 2.64, "polarisation_of_plasmon_and_onset": "none, as they are those of the mean ε", "lowest_plasmon_eV": 7.1, "interband_onset_eV": null, "reflectance_percent": {"450 nm": 44, "550 nm": 57, "633 nm": 69, "650 nm": 70}, "permittivity_at_633_nm": {"ε1": -8.3, "ε2": 6.5}, "interband_ε2": {"0.5 eV": 40, "0.75 eV": 40, "1 eV": 46, "1.25 eV": 28, "1.5 eV": 16, "2 eV": 6.0, "3 eV": 4.9, "5 eV": 3.1}, "plasmonic_quality_−ε1/ε2_at_633_nm": 1.3, "colour_CIELAB": {"L*": 80, "a*": 5, "b*": 14, "C*": 15}, "sunlight_absorbed_by_an_opaque_piece_percent": 38, "daylight_through_a_10_nm_film_percent": 55, "width_of_hyperbolic_range_eV": 0.0, "absorption_of_a_small_sphere_in_water_um2_per_um3": {"400 to 700 nm": 44, "700 to 1350 nm": 5.5}, "mean_interband_ε2_from_800_to_2500_nm": 35}, "ground_state": {"method": "r²SCAN", "program": "dft", "energy_above_hull_meV_per_atom": 69, "magnetic_order": "none"}, "notes_on_the_results": {"notes": ["The free electrons' plasma energy is 2.64 eV (2.6 across c and 2.7 along c). The mean ε₁ first rises through zero at 0.56 eV, but with an ε₂ of 41 that is too damped to count as a plasmon. The lowest zero that is sharp, or has little loss, is the plasmon at 7.10 eV. By axis, the lowest plasmons are: 7.09 eV (a zero at 0.59 eV is too damped) across c and 7.15 eV (a zero at 0.47 eV is too damped) along c.", "Up to 8 eV, the mean ε₂ of the transitions between bands has local peaks of 51 at 0.9 eV and 4.5 at 4.6 eV. It is already over 1 at 0.3 eV, the lowest energy that is looked at, so no onset is given. A clear window, in which it stays under 1 just above the plasmon, is looked for only where the plasmon lies under 5 eV.", "At 633 nm, by axis, ε is −7.2 + 6.7i across c and −10 + 6.0i along c. Depending on the polarisation, it reflects 65% across c and 76% along c, a contrast of 11 points.", "Between 0.5 and 5 eV, a small sphere of it in water absorbs with its most prominent peak at 3.52 eV, where its cross-section for each volume is 87 μm² per μm³ and ε is −2.0 + 3.4i for the polarisation that absorbs most. By 5 eV that cross-section has risen further, to 113. The sphere's plasmon needs ε₁ near −3.5 and a small ε₂.", "From 3.73 eV to 3.98 eV, ε₁ is negative for one polarisation and positive for another, and that is the widest of several such stretches. But to count as hyperbolic it has to be larger in size than ε₂ in both, and no such range is 0.05 eV wide. Within that stretch it comes nearest at 3.84 eV, where ε is −0.57 + 3.1i across c and 0.37 + 3.4i along c."]}, "run_times": {"this_property": ["r²SCAN single point with independent-particle optics (7 atoms, 256 k-points, 132 bands, k·p interpolation between the k-points): 65 s on 4 vCPUs (AMD EPYC)."]}}